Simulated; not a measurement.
{"formula": "YSc3Cu4", "space_group": "P4/mmm", "property": "electric field gradients and quadrupole couplings", "method": {"name": "r²SCAN", "program": "our DFT code", "known_error": "In our tests on 74 crystals, 83 quadrupole couplings of various elements lay typically 10% from the measured ones, and within 25% four times in five, though small ones can be far off."}, "notes": ["The gradients are for atoms at rest. Vzz is the tensor's principal value of largest size. A coupling is the size of eQVzz/h, for the isotope's tabulated quadrupole moment Q (Stone, IAEA, INDC(NDS)-0833, 2021). A site's number counts its element's sites in the structure's order."], "caution": "Some of these results are doubtful; see the notes after them.", "structure": {"cell": {"a": 4.659, "c": 6.597}, "sites": [["Y", "1a", 0, 0, 0], ["Sc", "1b", 0, 0, 0.5], ["Sc", "1c", 0.5, 0.5, 0], ["Sc", "1d", 0.5, 0.5, 0.5], ["Cu", "4i", 0, 0.5, 0.2701]], "relaxed_in": "r²SCAN", "starting_structure": "a calculated one from the Alexandria database"}, "values": {"sites": {"Y": {"Vzz_1e21_V_per_m2": -0.88, "asymmetry": 0.0}, "Sc1": {"Vzz_1e21_V_per_m2": 1.37, "asymmetry": 0.0, "isotope": "45Sc", "quadrupole_coupling_size_MHz": 7.28, "highest_NQR_line_MHz": 1.56}, "Sc2": {"Vzz_1e21_V_per_m2": -1.46, "asymmetry": 0.0, "isotope": "45Sc", "quadrupole_coupling_size_MHz": 7.76, "highest_NQR_line_MHz": 1.66}, "Sc3": {"Vzz_1e21_V_per_m2": 0.36, "asymmetry": 0.0, "isotope": "45Sc", "quadrupole_coupling_size_MHz": 1.89, "highest_NQR_line_MHz": 0.405}, "Cu": {"Vzz_1e21_V_per_m2": 1.19, "asymmetry": 0.15, "Vzz_axis": "at right angles to c", "isotope": "63Cu", "quadrupole_coupling_size_MHz": 6.34, "highest_NQR_line_MHz": 3.18}}}, "ground_state": {"method": "r²SCAN", "program": "our DFT code", "energy_above_hull_meV_per_atom": 20, "magnetic_order": "none"}, "repeats": [{"of": "a calculation of field gradients", "report": ["Electric field gradients at Cu, by VASP in r²SCAN, for the crystal at rest. Vzz is the tensor's principal value of largest size, in 10²¹ V/m², and η its asymmetry. C_Q is the size of eQVzz/h, for ⁶³Cu, which has spin 3/2 and Q = −220 mb. Every atom is held where it was in our DFT code's calculation of the field gradients.", "Cu: Vzz = +1.14 at right angles to c and η = 0.11, so ⁶³Cu has C_Q = 6.05 MHz and its NQR line at 3.03 MHz.", "Among this site's atoms, Vzz lies along 2 different directions.", "Vzz at other sites: Y −0.83, Sc1 +1.40, Sc2 −1.49, Sc3 +0.41.", "In our tests in r²SCAN, gradients of over 10²¹ V/m² differed between the two codes by 2.5% in the median, and by 14% or more at one site in ten.", "The number of sites follows from the structure, which the repeat holds, so it isn't checked."]}], "notes_on_the_results": {"notes": ["By Löwdin's projections, Cu's d orbitals hold 9.69 electrons, and dxy + dx²−y² − (dxz + dyz)/2 − dz² is 0.00, with z along the axis of Vzz. These counts move charge from anions to cations, so they compare only between sites with like neighbours, and to about 0.03 electron. A positive imbalance makes Vzz more positive, but uneven p orbitals, which aren't counted, often outweigh it.", "At Y, Sc1, Sc2 and Sc3, a coarser mesh of k-points may change the gradient by up to a quarter, or by 0.04 × 10²¹ V/m² where it is small."]}, "run_times": {"this_property": ["Our DFT code, r²SCAN single point with electric field gradients (8 atoms, 2,704 k-points): 16 s on 16 vCPUs (AMD EPYC).", "Our DFT code, r²SCAN single point with electric field gradients (8 atoms, 1,280 k-points): 33 s on 4 vCPUs (AMD EPYC).", "Our DFT code, r²SCAN single point (8 atoms, 640 k-points): 29 s on 4 vCPUs (AMD EPYC).", "Together these used 8.4 vCPU-minutes."]}}